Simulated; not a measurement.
{"formula": "K3B6O10Cl", "space_group": "R3m", "property": "relaxed structure and ground state", "method": {"name": "optB86b-vdW", "program": "VASP 6.6.1", "in_general": "The crystal is relaxed with density functional theory in VASP, a plane-wave PAW code, using optB86b-vdW, a nonlocal van der Waals functional, with spin. DFT starts from a learned potential's guess (PET-MAD or PET-OMat) where that lies near the starting structure, and from the starting structure too where the guess goes far. A few collinear magnetic orders are tried wherever a moment survives, and the relaxation keeps the starting symmetry unless such an order lowers it. All this is at 0 K, for perfectly ordered crystals, without zero-point energy, spin–orbit coupling or a Hubbard U. VASP gives the energies, forces and stresses, and our own optimiser moves the atoms and the cell, with the stress corrected for the finite cutoff."}, "values": {"volume_Å3_per_atom": 13.0, "density_g_per_cm3": 2.41, "formation_energy_eV_per_atom": -2.506, "band_gap_eV": 5.4, "least_direct_gap_eV": 5.4, "magnetic_order": "none"}, "structure": {"cell": {"a": 10.1, "c": 8.832}, "sites": [["K", "9b", 0.1542, 0.8458, 0], ["B", "9b", 0.1511, 0.8489, 0.5544], ["B", "9b", 0.2461, 0.7539, 0.3354], ["O", "3a", 0, 0, 0.6576], ["O", "9b", 0.2241, 0.7759, 0.4945], ["O", "18c", 0.0985, 0.4308, 0.2569], ["Cl", "3a", 0, 0, 0.2107]], "relaxed_in": "optB86b-vdW", "starting_structure": "a measured one from the Crystallography Open Database", "before_relaxation": {"space_group": "R3m", "cell": {"a": 10.062, "c": 8.836}, "sites": [["K", "9b", 0.1538, 0.8462, 0], ["B", "9b", 0.1508, 0.8492, 0.5546], ["B", "9b", 0.2459, 0.7541, 0.336], ["O", "3a", 0, 0, 0.6602], ["O", "9b", 0.2232, 0.7768, 0.4936], ["O", "18c", 0.0991, 0.4316, 0.2577], ["Cl", "3a", 0, 0, 0.2112]]}}, "measured": ["Measured at an unlisted temperature: a = 10.062 Å and c = 8.836 Å (Wu et al., Journal of the American Chemical Society, 2011; COD 4106144). The relaxed volume is 0.7% larger. In the measured cell, the relaxed fractional coordinates put every atom within 0.02 Å of its measured place."], "notes_on_the_results": {"notes": ["Relaxed K₃B₆O₁₀Cl: space group R3m, 20 atoms in the primitive cell, 13.00 Å³ per atom, 2.41 g/cm³", "Neighbours: K has 6 O (4 at 2.77 and 2 at 2.84 Å) and 2 Cl at 3.28 and 3.32 Å. B1 has 3 O (2 at 1.37 and 1 at 1.38 Å). B2 has 4 O (1 at 1.46, 2 at 1.47 and 1 at 1.53 Å). O1 has 3 B at 1.53 Å. O2 and O3 have 2 B at 1.37 to 1.47 Å (124 to 128° apart) and 2 K at 2.77 to 2.84 Å. Cl has 6 K (3 at 3.28 and 3 at 3.32 Å). The shortest K–B distance is 3.13 Å.", "Formation energy: −2.506 eV per atom, from bcc K (space group Im-3m), α-rhombohedral B (space group R-3m), O₂ molecules and Cl₂ molecules.", "Magnetism: no moments survive from a start with parallel spins.", "Band gap (optB86b-vdW): 5.40 eV, direct, at Γ."]}, "run_times": {"this_calculation": ["VASP, optB86b-vdW single point, 2 runs (20 atoms): 31 s (3×3×3 k-mesh, spin-polarised, light settings) and 49 s (100 k-points) on 32 vCPUs.", "The learned potential PET-OMat, finite-difference Hessian to precondition DFT's relaxation (20 atoms): 12 s on 4 vCPUs (Intel Xeon).", "VASP, optB86b-vdW relaxation (20 atoms, 3×3×3 k-mesh, 4 steps): 89 s on 32 vCPUs (AMD EPYC).", "VASP, optB86b-vdW single point with band energies (20 atoms, 54 k-points, bands at 47 k-points): 73 s on 32 vCPUs (Intel Xeon).", "Together these used 2.2 vCPU-hours."]}}